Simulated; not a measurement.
{"series": "A film of a wurtzite-type crystal (0001), 8 cation planes thick, at the polar bulk's lattice, between IrAl(110) electrodes", "what_changes": "the film", "about": "These values are gathered from the members' own records, and the series may have further members that aren't given here. A pair of members is compared in the methods that have both. The methods disagree on it if two put it in opposite orders, each by more than any stated margin, and it's otherwise too close to tell if one is within that margin. Signs are counted likewise. A percentage is null where the mean size is within the margin. Agreement between methods doesn't show that they're right.", "quantities": [{"quantity": "the electron barrier at the top electrode, with the polarisation pointing towards it, with HSE06's band edges, in eV", "methods_and_checks": ["Each is a shorted, periodic stack at 0 K, relaxed in r²SCAN+rVV10 in VASP from one domain, with interfaces that the learned potential PET-MAD proposed. The other methods are single points on that structure. The electrodes are strained onto the film, by amounts and in cells that can differ between members. An alloy is one ordered arrangement. A stack with an electrode of pure Fe, Co or Ni has collinear spin, and any other has no spin, even if it's magnetic. A barrier is the distance from the Fermi level to the film's band edge, extrapolated to its outermost cations along the straight line of the electrostatic potential at its middle's atoms, whose slope is the field. In a polar (001) fluorite that line is fitted with a tail from each face, which falls to 31% a plane, so its field is the one that the middle would have without the faces' distortions. The values with HSE06's edges are r²SCAN+rVV10's, moved by HSE06's shift of the edge in the film's bulk, so for one bulk their changes are r²SCAN+rVV10's own. These ideal interfaces miss our marks against measured ones, which are rough, oxidised and full of defects. Our 52 barriers with HSE06's edges are a mean of 0.6 eV (28%) off, counting three that we couldn't calculate as wholly wrong, and their changes between electrodes 0.47 eV (94%), with 71% of signs right. In GaN the Fermi level always came out too near the valence band, by up to 1.2 eV. In our own tests, HSE06 in the whole stack differed from its edges alone by a mean of 0.15 eV, and by up to 0.7 (25%). An electrode twice as thick moved two stacks' barriers by up to 0.07 eV (3%), and Quantum ESPRESSO matched VASP's PBEsol barriers to a mean of 0.01 eV (under 1%). Faces of nearly the same energy can have very different barriers, and the search can miss a lower one. Between HfO₂, Hf₀.₅Zr₀.₅O₂ and ZrO₂ on one electrode, beyond the usual shift between those films, 30% of the barriers differed by over 0.25 eV (14% of their mean), and the worst by 2.5 eV, which can reverse the change on switching. So such a difference may come from the face that was found, and not from the film or electrode."], "members": [{"member": "AlN", "note": "Its cell has 83 Å², with an electrode strained by up to 6%. It has doubts on the k-mesh.", "HSE06's edges on r²SCAN+rVV10's line-up": 3.2}, {"member": "ZnO", "note": "Its cell has 45 Å², with an electrode strained by up to 7%. It has doubts on a distorted electrode, the k-mesh and carriers that may spill into the film in r²SCAN+rVV10.", "HSE06's edges on r²SCAN+rVV10's line-up": 0.29}]}, {"quantity": "the electron barrier at the top electrode, with the polarisation pointing towards it, in eV", "methods_and_checks": ["Each is a shorted, periodic stack at 0 K, relaxed in r²SCAN+rVV10 in VASP from one domain, with interfaces that the learned potential PET-MAD proposed. The other methods are single points on that structure. The electrodes are strained onto the film, by amounts and in cells that can differ between members. An alloy is one ordered arrangement. A stack with an electrode of pure Fe, Co or Ni has collinear spin, and any other has no spin, even if it's magnetic. A barrier is the distance from the Fermi level to the film's band edge, extrapolated to its outermost cations along the straight line of the electrostatic potential at its middle's atoms, whose slope is the field. In a polar (001) fluorite that line is fitted with a tail from each face, which falls to 31% a plane, so its field is the one that the middle would have without the faces' distortions. These ideal interfaces miss our marks against measured ones, which are rough, oxidised and full of defects. Our 52 barriers with HSE06's edges are a mean of 0.6 eV (28%) off, counting three that we couldn't calculate as wholly wrong, and their changes between electrodes 0.47 eV (94%), with 71% of signs right. In GaN the Fermi level always came out too near the valence band, by up to 1.2 eV. In our own tests, HSE06 in the whole stack differed from its edges alone by a mean of 0.15 eV, and by up to 0.7 (25%). An electrode twice as thick moved two stacks' barriers by up to 0.07 eV (3%), and Quantum ESPRESSO matched VASP's PBEsol barriers to a mean of 0.01 eV (under 1%). Faces of nearly the same energy can have very different barriers, and the search can miss a lower one. Between HfO₂, Hf₀.₅Zr₀.₅O₂ and ZrO₂ on one electrode, beyond the usual shift between those films, 30% of the barriers differed by over 0.25 eV (14% of their mean), and the worst by 2.5 eV, which can reverse the change on switching. So such a difference may come from the face that was found, and not from the film or electrode."], "members": [{"member": "AlN", "note": "Its cell has 83 Å², with an electrode strained by up to 6%. It has doubts on the k-mesh.", "r²SCAN+rVV10": 3.11, "PBEsol": 2.58, "LDA": 2.65, "RPBE": 2.68, "TASK": 3.96}, {"member": "ZnO", "note": "Its cell has 45 Å², with an electrode strained by up to 7%. It has doubts on a distorted electrode, the k-mesh and carriers that may spill into the film in r²SCAN+rVV10.", "r²SCAN+rVV10": -0.16, "PBEsol": -0.41, "LDA": -0.4, "RPBE": -0.28}], "agreement": {"margin": 0.05, "all methods": {"on_each_member's_sign": {"agree": 2, "disagree": 0}, "on_each_pair's_order": {"agree": 1, "disagree": 0}}, "PBEsol against r²SCAN+rVV10": {"on_each_member's_sign": {"agree": 2, "disagree": 0}, "on_each_pair's_order": {"agree": 1, "disagree": 0}, "mean_difference": -0.39, "mean_absolute_difference_as_percent_of_the_mean_size": 23.9, "mean_absolute_difference_in_changes_between_members_as_percent_of_their_mean_size": 8.6}, "LDA against r²SCAN+rVV10": {"on_each_member's_sign": {"agree": 2, "disagree": 0}, "on_each_pair's_order": {"agree": 1, "disagree": 0}, "mean_difference": -0.35, "mean_absolute_difference_as_percent_of_the_mean_size": 21.4, "mean_absolute_difference_in_changes_between_members_as_percent_of_their_mean_size": 6.7}, "RPBE against r²SCAN+rVV10": {"on_each_member's_sign": {"agree": 2, "disagree": 0}, "on_each_pair's_order": {"agree": 1, "disagree": 0}, "mean_difference": -0.275, "mean_absolute_difference_as_percent_of_the_mean_size": 16.8, "mean_absolute_difference_in_changes_between_members_as_percent_of_their_mean_size": 9.5}}}, {"quantity": "the electron barrier at the top electrode, with the polarisation pointing away from it, with HSE06's band edges, in eV", "methods_and_checks": ["Each is a shorted, periodic stack at 0 K, relaxed in r²SCAN+rVV10 in VASP from one domain, with interfaces that the learned potential PET-MAD proposed. The other methods are single points on that structure. The electrodes are strained onto the film, by amounts and in cells that can differ between members. An alloy is one ordered arrangement. A stack with an electrode of pure Fe, Co or Ni has collinear spin, and any other has no spin, even if it's magnetic. A barrier is the distance from the Fermi level to the film's band edge, extrapolated to its outermost cations along the straight line of the electrostatic potential at its middle's atoms, whose slope is the field. In a polar (001) fluorite that line is fitted with a tail from each face, which falls to 31% a plane, so its field is the one that the middle would have without the faces' distortions. The values with HSE06's edges are r²SCAN+rVV10's, moved by HSE06's shift of the edge in the film's bulk, so for one bulk their changes are r²SCAN+rVV10's own. These ideal interfaces miss our marks against measured ones, which are rough, oxidised and full of defects. Our 52 barriers with HSE06's edges are a mean of 0.6 eV (28%) off, counting three that we couldn't calculate as wholly wrong, and their changes between electrodes 0.47 eV (94%), with 71% of signs right. In GaN the Fermi level always came out too near the valence band, by up to 1.2 eV. In our own tests, HSE06 in the whole stack differed from its edges alone by a mean of 0.15 eV, and by up to 0.7 (25%). An electrode twice as thick moved two stacks' barriers by up to 0.07 eV (3%), and Quantum ESPRESSO matched VASP's PBEsol barriers to a mean of 0.01 eV (under 1%). Faces of nearly the same energy can have very different barriers, and the search can miss a lower one. Between HfO₂, Hf₀.₅Zr₀.₅O₂ and ZrO₂ on one electrode, beyond the usual shift between those films, 30% of the barriers differed by over 0.25 eV (14% of their mean), and the worst by 2.5 eV, which can reverse the change on switching. So such a difference may come from the face that was found, and not from the film or electrode."], "members": [{"member": "AlN", "note": "Its cell has 83 Å², with an electrode strained by up to 6%. It has doubts on the k-mesh.", "HSE06's edges on r²SCAN+rVV10's line-up": 3.16}, {"member": "ZnO", "note": "Its cell has 45 Å², with an electrode strained by up to 7%. It has doubts on a distorted electrode, the k-mesh and carriers that may spill into the film in r²SCAN+rVV10.", "HSE06's edges on r²SCAN+rVV10's line-up": -0.11}]}, {"quantity": "the electron barrier at the top electrode, with the polarisation pointing away from it, in eV", "methods_and_checks": ["Each is a shorted, periodic stack at 0 K, relaxed in r²SCAN+rVV10 in VASP from one domain, with interfaces that the learned potential PET-MAD proposed. The other methods are single points on that structure. The electrodes are strained onto the film, by amounts and in cells that can differ between members. An alloy is one ordered arrangement. A stack with an electrode of pure Fe, Co or Ni has collinear spin, and any other has no spin, even if it's magnetic. A barrier is the distance from the Fermi level to the film's band edge, extrapolated to its outermost cations along the straight line of the electrostatic potential at its middle's atoms, whose slope is the field. In a polar (001) fluorite that line is fitted with a tail from each face, which falls to 31% a plane, so its field is the one that the middle would have without the faces' distortions. These ideal interfaces miss our marks against measured ones, which are rough, oxidised and full of defects. Our 52 barriers with HSE06's edges are a mean of 0.6 eV (28%) off, counting three that we couldn't calculate as wholly wrong, and their changes between electrodes 0.47 eV (94%), with 71% of signs right. In GaN the Fermi level always came out too near the valence band, by up to 1.2 eV. In our own tests, HSE06 in the whole stack differed from its edges alone by a mean of 0.15 eV, and by up to 0.7 (25%). An electrode twice as thick moved two stacks' barriers by up to 0.07 eV (3%), and Quantum ESPRESSO matched VASP's PBEsol barriers to a mean of 0.01 eV (under 1%). Faces of nearly the same energy can have very different barriers, and the search can miss a lower one. Between HfO₂, Hf₀.₅Zr₀.₅O₂ and ZrO₂ on one electrode, beyond the usual shift between those films, 30% of the barriers differed by over 0.25 eV (14% of their mean), and the worst by 2.5 eV, which can reverse the change on switching. So such a difference may come from the face that was found, and not from the film or electrode."], "members": [{"member": "AlN", "note": "Its cell has 83 Å², with an electrode strained by up to 6%. It has doubts on the k-mesh.", "r²SCAN+rVV10": 3.07, "PBEsol": 2.57, "LDA": 2.68, "RPBE": 2.65, "TASK": 3.92}, {"member": "ZnO", "note": "Its cell has 45 Å², with an electrode strained by up to 7%. It has doubts on a distorted electrode, the k-mesh and carriers that may spill into the film in r²SCAN+rVV10.", "r²SCAN+rVV10": -0.55, "PBEsol": -0.72, "LDA": -0.7, "RPBE": -0.62}], "agreement": {"margin": 0.05, "all methods": {"on_each_member's_sign": {"agree": 2, "disagree": 0}, "on_each_pair's_order": {"agree": 1, "disagree": 0}}, "PBEsol against r²SCAN+rVV10": {"on_each_member's_sign": {"agree": 2, "disagree": 0}, "on_each_pair's_order": {"agree": 1, "disagree": 0}, "mean_difference": -0.335, "mean_absolute_difference_as_percent_of_the_mean_size": 18.5, "mean_absolute_difference_in_changes_between_members_as_percent_of_their_mean_size": 9.1}, "LDA against r²SCAN+rVV10": {"on_each_member's_sign": {"agree": 2, "disagree": 0}, "on_each_pair's_order": {"agree": 1, "disagree": 0}, "mean_difference": -0.27, "mean_absolute_difference_as_percent_of_the_mean_size": 14.9, "mean_absolute_difference_in_changes_between_members_as_percent_of_their_mean_size": 6.6}, "RPBE against r²SCAN+rVV10": {"on_each_member's_sign": {"agree": 2, "disagree": 0}, "on_each_pair's_order": {"agree": 1, "disagree": 0}, "mean_difference": -0.245, "mean_absolute_difference_as_percent_of_the_mean_size": 13.5, "mean_absolute_difference_in_changes_between_members_as_percent_of_their_mean_size": 9.7}}}, {"quantity": "the upward polarisation in the film's middle, as a share of the bulk's at the same strain, after relaxing from the upward state", "methods_and_checks": ["Each is a shorted, periodic stack at 0 K, relaxed in r²SCAN+rVV10 in VASP from one domain, with interfaces that the learned potential PET-MAD proposed. The other methods are single points on that structure. The electrodes are strained onto the film, by amounts and in cells that can differ between members. An alloy is one ordered arrangement. A stack with an electrode of pure Fe, Co or Ni has collinear spin, and any other has no spin, even if it's magnetic. The barriers' changes on switching also miss our mark. Eight are a mean of 0.7 eV (130%) from measured ones, which is worse than guessing no change. SrRuO₃'s screening length on BaTiO₃ is 2.1 and 3.4 times two measured ones. An electrode twice as thick moved two stacks' changes by 0.05 eV (14 and 10%). Faces of nearly the same energy can have very different barriers, and the search can miss a lower one. Between HfO₂, Hf₀.₅Zr₀.₅O₂ and ZrO₂ on one electrode, beyond the usual shift between those films, 30% of the barriers differed by over 0.25 eV (14% of their mean), and the worst by 2.5 eV, which can reverse the change on switching. So such a difference may come from the face that was found, and not from the film or electrode."], "members": [{"member": "AlN", "note": "Its cell has 83 Å², with an electrode strained by up to 6%. It has doubts on the k-mesh.", "r²SCAN+rVV10": 1.0}, {"member": "ZnO", "note": "Its cell has 45 Å², with an electrode strained by up to 7%. It has doubts on a distorted electrode, the k-mesh and carriers that may spill into the film in r²SCAN+rVV10.", "r²SCAN+rVV10": 1.01}]}, {"quantity": "the top electrode's electron barrier with the polarisation pointing away from it, less that with it pointing towards it, in eV", "methods_and_checks": ["Each is a shorted, periodic stack at 0 K, relaxed in r²SCAN+rVV10 in VASP from one domain, with interfaces that the learned potential PET-MAD proposed. The other methods are single points on that structure. The electrodes are strained onto the film, by amounts and in cells that can differ between members. An alloy is one ordered arrangement. A stack with an electrode of pure Fe, Co or Ni has collinear spin, and any other has no spin, even if it's magnetic. A barrier is the distance from the Fermi level to the film's band edge, extrapolated to its outermost cations along the straight line of the electrostatic potential at its middle's atoms, whose slope is the field. In a polar (001) fluorite that line is fitted with a tail from each face, which falls to 31% a plane, so its field is the one that the middle would have without the faces' distortions. A cubic electrode on a perovskite starts from one registry in both polarities, and otherwise each polarity has its own lowest interfaces. A change in their bonding can outweigh the imperfect screening, and reverse the sign. The barriers' changes on switching also miss our mark. Eight are a mean of 0.7 eV (130%) from measured ones, which is worse than guessing no change. SrRuO₃'s screening length on BaTiO₃ is 2.1 and 3.4 times two measured ones. An electrode twice as thick moved two stacks' changes by 0.05 eV (14 and 10%). Faces of nearly the same energy can have very different barriers, and the search can miss a lower one. Between HfO₂, Hf₀.₅Zr₀.₅O₂ and ZrO₂ on one electrode, beyond the usual shift between those films, 30% of the barriers differed by over 0.25 eV (14% of their mean), and the worst by 2.5 eV, which can reverse the change on switching. So such a difference may come from the face that was found, and not from the film or electrode."], "members": [{"member": "AlN", "note": "Its cell has 83 Å², with an electrode strained by up to 6%. It has doubts on the k-mesh.", "r²SCAN+rVV10": -0.04, "PBEsol": -0.01, "LDA": 0.02, "RPBE": -0.03, "TASK": -0.05}, {"member": "ZnO", "note": "Its cell has 45 Å², with an electrode strained by up to 7%. It has doubts on a distorted electrode, the k-mesh and carriers that may spill into the film in r²SCAN+rVV10.", "r²SCAN+rVV10": -0.39, "PBEsol": -0.3, "LDA": -0.3, "RPBE": -0.33}], "agreement": {"margin": 0.05, "all methods": {"on_each_member's_sign": {"agree": 1, "disagree": 0, "too_close_to_tell": 1}, "on_each_pair's_order": {"agree": 1, "disagree": 0}}, "PBEsol against r²SCAN+rVV10": {"on_each_member's_sign": {"agree": 1, "disagree": 0, "too_close_to_tell": 1}, "on_each_pair's_order": {"agree": 1, "disagree": 0}, "mean_difference": 0.06, "mean_absolute_difference_as_percent_of_the_mean_size": 27.9, "mean_absolute_difference_in_changes_between_members_as_percent_of_their_mean_size": 17.1}, "LDA against r²SCAN+rVV10": {"on_each_member's_sign": {"agree": 1, "disagree": 0, "too_close_to_tell": 1}, "on_each_pair's_order": {"agree": 1, "disagree": 0}, "mean_difference": 0.075, "mean_absolute_difference_as_percent_of_the_mean_size": 34.9, "mean_absolute_difference_in_changes_between_members_as_percent_of_their_mean_size": 8.6}, "RPBE against r²SCAN+rVV10": {"on_each_member's_sign": {"agree": 1, "disagree": 0, "too_close_to_tell": 1}, "on_each_pair's_order": {"agree": 1, "disagree": 0}, "mean_difference": 0.035, "mean_absolute_difference_as_percent_of_the_mean_size": 16.3, "mean_absolute_difference_in_changes_between_members_as_percent_of_their_mean_size": 14.3}}}, {"quantity": "the top electrode's effective screening length, in Å", "methods_and_checks": ["Each is a shorted, periodic stack at 0 K, relaxed in r²SCAN+rVV10 in VASP from one domain, with interfaces that the learned potential PET-MAD proposed. The other methods are single points on that structure. The electrodes are strained onto the film, by amounts and in cells that can differ between members. An alloy is one ordered arrangement. A stack with an electrode of pure Fe, Co or Ni has collinear spin, and any other has no spin, even if it's magnetic. A barrier is the distance from the Fermi level to the film's band edge, extrapolated to its outermost cations along the straight line of the electrostatic potential at its middle's atoms, whose slope is the field. In a polar (001) fluorite that line is fitted with a tail from each face, which falls to 31% a plane, so its field is the one that the middle would have without the faces' distortions. The effective screening length is ε₀ times the barrier's change on switching, over the displacement field's. A cubic electrode on a perovskite starts from one registry in both polarities, and otherwise each polarity has its own lowest interfaces. A change in their bonding can outweigh the imperfect screening, and reverse the sign. The barriers' changes on switching also miss our mark. Eight are a mean of 0.7 eV (130%) from measured ones, which is worse than guessing no change. SrRuO₃'s screening length on BaTiO₃ is 2.1 and 3.4 times two measured ones. An electrode twice as thick moved two stacks' changes by 0.05 eV (14 and 10%). Faces of nearly the same energy can have very different barriers, and the search can miss a lower one. Between HfO₂, Hf₀.₅Zr₀.₅O₂ and ZrO₂ on one electrode, beyond the usual shift between those films, 30% of the barriers differed by over 0.25 eV (14% of their mean), and the worst by 2.5 eV, which can reverse the change on switching. So such a difference may come from the face that was found, and not from the film or electrode."], "members": [{"member": "AlN", "note": "Its cell has 83 Å², with an electrode strained by up to 6%. It has doubts on the k-mesh.", "r²SCAN+rVV10": -0.001}, {"member": "ZnO", "note": "Its cell has 45 Å², with an electrode strained by up to 7%. It has doubts on a distorted electrode, the k-mesh and carriers that may spill into the film in r²SCAN+rVV10.", "r²SCAN+rVV10": -0.02}]}, {"quantity": "the field along the polarisation, in MV/cm", "methods_and_checks": ["Each is a shorted, periodic stack at 0 K, relaxed in r²SCAN+rVV10 in VASP from one domain, with interfaces that the learned potential PET-MAD proposed. The other methods are single points on that structure. The electrodes are strained onto the film, by amounts and in cells that can differ between members. An alloy is one ordered arrangement. A stack with an electrode of pure Fe, Co or Ni has collinear spin, and any other has no spin, even if it's magnetic. A barrier is the distance from the Fermi level to the film's band edge, extrapolated to its outermost cations along the straight line of the electrostatic potential at its middle's atoms, whose slope is the field. In a polar (001) fluorite that line is fitted with a tail from each face, which falls to 31% a plane, so its field is the one that the middle would have without the faces' distortions. A cubic electrode on a perovskite starts from one registry in both polarities, and otherwise each polarity has its own lowest interfaces. A change in their bonding can outweigh the imperfect screening, and reverse the sign. The barriers' changes on switching also miss our mark. Eight are a mean of 0.7 eV (130%) from measured ones, which is worse than guessing no change. SrRuO₃'s screening length on BaTiO₃ is 2.1 and 3.4 times two measured ones. An electrode twice as thick moved two stacks' changes by 0.05 eV (14 and 10%). Faces of nearly the same energy can have very different barriers, and the search can miss a lower one. Between HfO₂, Hf₀.₅Zr₀.₅O₂ and ZrO₂ on one electrode, beyond the usual shift between those films, 30% of the barriers differed by over 0.25 eV (14% of their mean), and the worst by 2.5 eV, which can reverse the change on switching. So such a difference may come from the face that was found, and not from the film or electrode."], "members": [{"member": "AlN", "note": "Its cell has 83 Å², with an electrode strained by up to 6%. It has doubts on the k-mesh.", "r²SCAN+rVV10": 0.25, "PBEsol": 0.07, "LDA": -0.13, "RPBE": 0.17, "TASK": 0.26}, {"member": "ZnO", "note": "Its cell has 45 Å², with an electrode strained by up to 7%. It has doubts on a distorted electrode, the k-mesh and carriers that may spill into the film in r²SCAN+rVV10.", "r²SCAN+rVV10": 2.14, "PBEsol": 1.67, "LDA": 1.63, "RPBE": 1.83}], "agreement": {"margin": 0.3, "all methods": {"on_each_member's_sign": {"agree": 1, "disagree": 0, "too_close_to_tell": 1}, "on_each_pair's_order": {"agree": 1, "disagree": 0}}, "PBEsol against r²SCAN+rVV10": {"on_each_member's_sign": {"agree": 1, "disagree": 0, "too_close_to_tell": 1}, "on_each_pair's_order": {"agree": 1, "disagree": 0}, "mean_difference": -0.325, "mean_absolute_difference_as_percent_of_the_mean_size": 27.2, "mean_absolute_difference_in_changes_between_members_as_percent_of_their_mean_size": 15.3}, "LDA against r²SCAN+rVV10": {"on_each_member's_sign": {"agree": 1, "disagree": 0, "too_close_to_tell": 1}, "on_each_pair's_order": {"agree": 1, "disagree": 0}, "mean_difference": -0.445, "mean_absolute_difference_as_percent_of_the_mean_size": 37.2, "mean_absolute_difference_in_changes_between_members_as_percent_of_their_mean_size": 6.9}, "RPBE against r²SCAN+rVV10": {"on_each_member's_sign": {"agree": 1, "disagree": 0, "too_close_to_tell": 1}, "on_each_pair's_order": {"agree": 1, "disagree": 0}, "mean_difference": -0.195, "mean_absolute_difference_as_percent_of_the_mean_size": 16.3, "mean_absolute_difference_in_changes_between_members_as_percent_of_their_mean_size": 12.2}}}]}